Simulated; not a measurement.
{"formula": "BaZr(BO3)2", "space_group": "R-3", "property": "point defect", "of": {"defect": "F on O's site"}, "method": {"name": "HSE06 supercell at one k-point, with the atoms held where r²SCAN left them after a search in PBEsol, and corrected for its size", "program": "VASP 6.6.1, with our DFT code for the band gap and the permittivities, and pydefect 0.10.1 for the correction"}, "notes": ["Charges from +1 to −1 were calculated, in a supercell of 60 atoms whose images lie 9.7 Å apart. There, at one mean-value k-point, away from Γ, VASP relaxed eleven defect structures with PBEsol, and then, with r²SCAN, the best at each charge that the defect held. A relaxation stops, often at its first step in the second functional, once it is predicted to gain under 4 meV more in the first or 8 meV in the second, and that gain is counted. One that runs out of steps may have up to 50 meV left. The size correction (after Kumagai and Oba) uses a static permittivity of 13.1 to 14.2 by axis.", "Only the nearest neighbours are listed, so longer bonds may be left out.", "The remaining notes are on the crystal's structure and ground state.", "The gap in r²SCAN is typically 20 to 30% too narrow, by our tests."], "caution": "Some of these results are doubtful; see the notes after them.", "values": {"host_band_gap_eV": 6.05, "stable_charges": [1, -1], "transition_levels": [{"charges": "+1/-1", "above_valence_band_eV": 4.88, "below_conduction_band_eV": 1.17}]}, "structure": {"cell": {"a": 5.182, "c": 16.957}, "sites": [["Ba", "3a", 0, 0, 0], ["Zr", "3b", 0, 0, 0.5], ["B", "6c", 0, 0, 0.2384], ["O", "18f", 0.0345, 0.4619, 0.9066]], "relaxed_in": "r²SCAN", "starting_structure": "a calculated one from the Alexandria database"}, "ground_state": {"method": "r²SCAN", "program": "our DFT code", "energy_above_hull_meV_per_atom": 0, "magnetic_order": "none"}, "notes_on_the_results": {"notes": ["VASP then ran HSE06 on three of the defect's structures and on the perfect cell, with the atoms held. Those are the states that were stable in r²SCAN or might become so, and the hybrid hasn't tested any other charge. The valence-band top is the perfect cell's highest level, moved by r²SCAN's step from its k-point to the true top, and the gap of 6.1 eV is HSE06's by our DFT code.", "As the Fermi level rises through the gap, the defect's charge goes from +1 to −1. (+1/−1) lies 4.88 eV above the valence-band top and 1.17 eV below the conduction-band bottom. It takes more than one electron at once (negative U), and there the charge 0 lies 0.51 eV higher.", "Counting from the valence-band top, the study from r²SCAN's energies, in the same gap, has (+1/−1) at 4.75 eV.", "At a charge of +1, it has 1 B at 1.46 Å, where O had 1 B at 1.37 Å and 1 Zr at 2.09 Å (of which 1 Zr is now 2.33 Å away). At a charge of −1, it has 1 Zr at 2.15 Å, 2 B at 2.34 to 2.60 Å, 2 O at 2.59 Å and 2 Ba at 2.66 to 2.83 Å, where O had 1 B at 1.37 Å, 1 Zr at 2.09 Å and 1 Ba at 2.80 Å, and lies 1.1 Å off the site.", "HSE06 often makes so wide a gap too narrow, by a few tenths of an eV or, in the widest, by over 2 eV, so levels may lie further from one edge or both than is given, and one just inside the true gap may be missed.", "Another form of this crystal is 1 meV per atom lower, so this one may be unstable to a distortion that this supercell can't hold."], "on_the_method": {"known_error": "Twenty donors' levels were 0.13 eV from measured ones on average, but the eight deeper than 0.1 eV were 0.3 off and the worst 1.2."}}, "run_times": {"this_property": ["Our DFT code, r²SCAN single point (10 atoms, 81 k-points): 5 s on 4 vCPUs (Intel Xeon).", "Our DFT code, HSE06 single point with band energies (10 atoms, 50 k-points, bands at 1 k-point): 13 s on 16 vCPUs (Intel Xeon).", "Our DFT code, r²SCAN single point with band energies (10 atoms, 196 k-points, bands at 4 k-points): 8 s on 4 vCPUs (Intel Xeon).", "Our DFT code, r²SCAN DFPT Γ-point phonons, permittivity and Born charges with their ground state (10 atoms, 81 k-points, further k-points of its own for the field's response): 11 s on 16 vCPUs (AMD EPYC).", "pydefect, finite-size charge corrections, 12 runs: 2 to 3 s each on 4 vCPUs, summing to 28 s.", "Its runs, timed or not, include those on the perfect crystal, and the semilocal search for the defect's structures."]}}